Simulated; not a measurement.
{"formula": "Sr2ScSbO6", "space_group": "I4/m", "property": "band gap", "method": {"name": "HSE06, without phonons or spin–orbit coupling, but for the values that name the coupling", "program": "dft", "known_error": "In our tests on crystals other than halides to which it gave 4 to 6 eV, HSE06 missed 14 measured band gaps by 0.4 eV on average, nearly always too narrow, and 28 edges of absorption by as much, either way."}, "notes": ["The change that spin–orbit coupling makes to the gap is from HSE06 made self-consistent with it.", "Coordinates of k are in the reciprocal axes of the conventional cell."], "structure": {"cell": {"a": 5.662, "c": 8.126}, "sites": [["Sr", "4d", 0, 0.5, 0.25], ["Sc", "2a", 0, 0, 0], ["Sb", "2b", 0, 0, 0.5], ["O", "4e", 0, 0, 0.2562], ["O", "8h", 0.2138, 0.2997, 0]], "relaxed_in": "r²SCAN", "starting_structure": "a calculated one from the Open Quantum Materials Database"}, "values": {"band_gap_eV": 5.65, "gap_type": "direct", "valence_top_at": "zone-boundary point k = (0.5, 0.5, 0)", "conduction_bottom_at": "zone-boundary point k = (0.5, 0.5, 0)", "least_direct_gap_eV": 5.65, "band_gap_with_spin_orbit_eV": 5.65, "least_direct_gap_with_spin_orbit_eV": 5.65}, "ground_state": {"method": "r²SCAN", "program": "dft", "energy_above_hull_meV_per_atom": 0, "band_gap_eV": 4.49, "band_gap_with_spin_orbit_eV": 4.49, "magnetic_order": "none"}, "notes_on_the_results": {"notes": ["The valence bands are as high at a point near k = (0.25, 0.25, 0), to within 0.01 eV."]}, "run_times": {"this_property": ["HSE06 single point with band energies, 2 runs (10 atoms, bands at 2 k-points): 8 s (3×3×3 k-mesh) and 10 s (4×4×4 k-mesh) on 16 vCPUs (AMD EPYC).", "HSE06+SOC single point with band energies (10 atoms, 3×3×3 k-mesh, bands at 2 k-points): 29 s on 16 vCPUs (AMD EPYC).", "Together these used 13 vCPU-minutes."]}}